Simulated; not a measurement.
{"formula": "Cu2MnGaSe4", "space_group": "I-4", "property": "magnetic moments under pressure", "method": {"name": "r²SCAN, from cells of slightly less and more volume with the shape and atoms relaxed, at 0 K", "program": "dft", "known_error": "In our tests of r²SCAN on three strongly magnetic metals, the net moment's fall with pressure was within 12% of the measured one in two of them, but three times too small in YFe₂, and in 29 crystals whose d ln m/d ln V was 1 or more, another meta-GGA found no magnetic order in half, and typically differed by a factor of two in the rest."}, "notes": ["The remaining notes are on the crystal's structure and ground state.", "Without a U, r²SCAN can turn an insulating sulfide or selenide with moments into a metal, as r²SCAN did GaV₄S₈ in our tests, though most such metals had no gap in HSE06 either.", "r²SCAN can give a metal moments that are too large, or that the real one lacks, and can choose the wrong order."], "caution": "The crystal's structure or ground state is in some doubt; see the notes after the results.", "structure": {"cell": {"a": 5.594, "c": 11.277}, "sites": [["Cu", "2a", 0, 0, 0], ["Cu", "2c", 0, 0.5, 0.25], ["Mn", "2b", 0, 0, 0.5], ["Ga", "2d", 0, 0.5, 0.75], ["Se", "8g", 0.2413, 0.2446, 0.1272]], "relaxed_in": "r²SCAN", "starting_structure": "a calculated one from the Materials Project"}, "values": {"log_moment_slope_with_log_volume": 0.5, "hydrostatic_bulk_modulus_GPa": 65.3}, "ground_state": {"method": "r²SCAN", "program": "dft", "energy_above_hull_meV_per_atom": 11, "magnetic_order": "ferromagnetic"}, "notes_on_the_results": {"notes": ["With 2% less and more volume (steps of 0.02 in ln V), and the shape and atoms relaxed, in the same magnetic order, the pressure changes by +1.37 and −1.24 GPa, which is a bulk modulus of 65.3 GPa. Each 1% of volume changes a by 0.36% and c by 0.27%.", "The integral of the spin density's size, which is 0.65 μB per atom, changes by −1.01% when squeezed and by +0.99% when stretched, so d ln m/d ln V is 0.50. The net moment doesn't change.", "The remaining notes are on the crystal's structure and ground state.", "The Mn ions lie on a symmetry axis and, by a rough count from the net moment, may have their d level partly filled. Uniform strains that split it led to no clearly lower state, but no run started from a Jahn–Teller distortion that alternates from ion to ion. So r²SCAN could have missed a gap that needs such a distortion, or an order of the orbitals or charges."]}, "run_times": {"this_property": ["r²SCAN relaxation in a fixed cell, 5 runs (8 atoms, 600 k-points, spin-polarised): from 25 s (1 step) to 44 s (3 steps) on 16 vCPUs (AMD EPYC), summing to 2.7 min."]}}